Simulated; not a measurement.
{"formula": "Nb4Ge2CN", "space_group": "P-3m1", "property": "optical response and colour of a metal", "method": {"name": "r²SCAN", "program": "dft", "known_error": "In our tests on 21 metals, its reflectance near 633 nm missed the measured one by 4 percentage points in the median, but by 19 to 28 in copper, TiN and AuAl₂, and in an earlier test by 38 in VN."}, "notes": ["The spectrum is that of independent particles, without local fields or spin–orbit coupling. The free electrons' damping isn't calculated, but taken as 0.1 eV. The transitions between bands are smeared by 0.1 eV, and their lifetimes, which would smooth peaks and dips, are left out.", "A reflectance is a flat surface's at normal incidence, and the colour is that of its mirror reflection in daylight. They and ε are means over polarisations. The film is free-standing and has that mean ε, and the sunlight is AM1.5G. The sphere is far smaller than the wavelength, and a value for a range is a mean over photon energy.", "The lowest plasmon is taken as the first energy at which ε₁ rises through zero with an ε₂ under 2, or under 5 if that zero is sharp. The strongest peak of energy loss can lie far higher. Over 8 eV ε₁ often grazes zero, so the plasmon can be many eV wide, and another zero could have counted. Its energy hasn't been tested against measurement."], "values": {"unscreened_plasma_energy_of_free_electrons_eV": 4.68, "least_unscreened_plasma_energy_over_polarisations_eV": 4.54, "polarisation_of_plasmon_and_onset": "none, as they are those of the mean ε", "lowest_plasmon_eV": 20.64, "interband_onset_eV": null, "reflectance_percent": {"450 nm": 53, "550 nm": 53, "633 nm": 60, "650 nm": 62}, "permittivity_at_633_nm": {"ε1": -5.4, "ε2": 23}, "interband_ε2": {"0.5 eV": 32, "0.75 eV": 34, "1 eV": 36, "1.25 eV": 37, "1.5 eV": 40, "2 eV": 21, "3 eV": 17, "5 eV": 10}, "plasmonic_quality_−ε1/ε2_at_633_nm": 0.23, "colour_CIELAB": {"L*": 79, "a*": 4, "b*": 1, "C*": 4}, "sunlight_absorbed_by_an_opaque_piece_percent": 40, "daylight_through_a_10_nm_film_percent": 22, "width_of_hyperbolic_range_eV": 0.0, "absorption_of_a_small_sphere_in_water_um2_per_um3": {"400 to 700 nm": 13, "700 to 1350 nm": 3.7}, "mean_interband_ε2_from_800_to_2500_nm": 36}, "structure": {"cell": {"a": 3.279, "c": 12.244}, "sites": [["Nb", "2d", "1/3", "2/3", 0.094], ["Nb", "2d", "1/3", "2/3", 0.4099], ["Ge", "2d", "1/3", "2/3", 0.7473], ["C", "1a", 0, 0, 0], ["N", "1b", 0, 0, 0.5]], "relaxed_in": "r²SCAN", "starting_structure": "a calculated one from the Open Quantum Materials Database"}, "ground_state": {"method": "r²SCAN", "program": "dft", "energy_above_hull_meV_per_atom": 86, "magnetic_order": "none"}, "notes_on_the_results": {"notes": ["The free electrons' plasma energy is 4.68 eV (4.5 across c and 4.9 along c). The mean ε₁ first rises through zero at 0.74 eV, but with an ε₂ of 39 that is too damped to count as a plasmon. The lowest zero that is sharp, or has little loss, is the plasmon at 20.64 eV.", "Up to 8 eV, the mean ε₂ of the transitions between bands has local peaks of 39 at 1.4 eV and 11 at 7.2 eV. It is already over 1 at 0.3 eV, the lowest energy that is looked at, so no onset is given. A clear window, in which it stays under 1 just above the plasmon, is looked for only where the plasmon lies under 5 eV.", "At 633 nm, depending on the polarisation, it reflects 58% across c and 65% along c, a contrast of 7 points.", "The absorption of a small sphere of it in water has no strong, clear peak between 0.5 and 5 eV, but rises to 50 μm² per μm³ by 5 eV. The sphere's plasmon needs ε₁ near −3.5 and a small ε₂.", "From 2.10 eV to 2.78 eV, ε₁ is negative for one polarisation and positive for another, and that is the widest of several such stretches. But to count as hyperbolic it has to be larger in size than ε₂ in both, and no such range is 0.05 eV wide. Within that stretch it comes nearest at 2.30 eV, where ε is 3.3 + 18i across c and −3.9 + 21i along c."]}, "run_times": {"this_property": ["r²SCAN single point with independent-particle optics (8 atoms, 676 k-points, 102 bands, k·p interpolation between the k-points): 1.8 min on 4 vCPUs (Intel Xeon)."]}}